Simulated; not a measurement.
{"formula": "W7Mo5", "space_group": "Cmmm", "property": "orbital make-up of the electronic states", "method": {"name": "r²SCAN, with Löwdin's projections of the states", "program": "our DFT code", "known_error": "In our tests on 61 crystals, our DFT code and VASP agreed within 0.05 eV on a centre and 1 point on a share nine times in ten, but another choice of orbitals often changes a share by 10 to 60% of itself, and typically moves a centre by 0.1 eV, or by 0.3 for an early metal's d and 0.7 for a metal's p."}, "notes": ["Our DFT code projects the states on free atoms' orbitals, made orthogonal by Löwdin's method, and our own script averages over energy, so counts and shares are approximate.", "A shell's centre is the mean energy of the middle 80% of its filled states, over all its element's atoms, and its marks are the means around their 10% and 90% points. Its count includes its share of the bonds, so a formally empty shell has one too.", "Energies are from the Fermi level, and states are counted down to −17 eV. A shell may have gaps between its marks, so its centre is a mean and needn't be a level. Weight in a distant band can pull a mark far out, and the centre too.", "Densities of states are of both spins, and are converged to about 5%, except beside narrow peaks and in dips. Those at the Fermi level are averaged over about 0.1 eV, so beside a steep edge they take in its tail.", "The rest of the states lies in shells that aren't named, such as most elements' outer s, or in no orbital, as between the atoms. Most metals' empty p shells aren't projected on, so their neighbours' counts and shares take in part of that weight.", "These states are calculated without spin–orbit coupling, which would split W 5d."], "values": {"filled_shells": {"W 5d": {"electrons_per_atom": 4.9, "centre_eV": -3.18, "lower_mark_eV": -5.3, "upper_mark_eV": -1.3}, "Mo 4d": {"electrons_per_atom": 5.2, "centre_eV": -3.06, "lower_mark_eV": -5.1, "upper_mark_eV": -1.2}}, "states_at_the_fermi_level_per_eV_per_atom": 0.46, "mean_states_per_eV_per_atom_in_ranges_from_the_fermi_level": {"−1.5 to 0 eV": 0.49, "−0.3 to 0 eV": 0.43, "0 to 0.3 eV": 0.5, "0 to 1.5 eV": 0.76}, "shares_at_the_fermi_level_percent": {"W 5d": 47, "Mo 4d": 39, "the rest": 14}, "states_at_the_fermi_level_per_eV_per_atom_of_its_element": {"W 5d": 0.37, "Mo 4d": 0.43}}, "structure": {"cell": {"a": 6.323, "b": 18.975, "c": 3.16}, "sites": [["W", "2a", 0, 0, 0], ["W", "4i", 0, 0.1667, 0], ["W", "8q", 0.2493, 0.4165, 0.5], ["Mo", "2b", 0.5, 0, 0], ["Mo", "4f", 0.25, 0.25, 0.5], ["Mo", "4i", 0, 0.3329, 0]], "relaxed_in": "r²SCAN", "starting_structure": "a calculated one from the Alexandria database"}, "ground_state": {"method": "r²SCAN", "program": "our DFT code", "energy_above_hull_meV_per_atom": 7, "magnetic_order": "none"}, "notes_on_the_results": {"notes": ["Within 1.5 eV of the Fermi level the density of states, per eV and atom and averaged over about 0.1 eV, is highest (1.05) at the upper end of that range. Within 1.5 eV of the Fermi level it is lowest (0.37) at −0.60 eV."]}, "run_times": {"this_property": ["Our DFT code, r²SCAN single point with density of states (12 atoms, 396 k-points, 2,541-point k-mesh for the density of states): 27 s on 16 vCPUs (AMD EPYC)."]}}